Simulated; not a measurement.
{"formula": "Ca2AlTaO6", "space_group": "P2_1/c", "property": "the electronic and static permittivities, Born charges and optical vibrations at Γ", "method": {"name": "the dielectric response, starting from the crystal as relaxed in r²SCAN+rVV10", "program": "our DFT code", "run_in": "r²SCAN+rVV10", "as_run": ["Our DFT code calculated the response to a field by perturbation theory in r²SCAN, and the vibrations at Γ from displacements in r²SCAN+rVV10, for the relaxed crystal."], "by_quantity": ["birefringence: r²SCAN, of the electrons alone, at long wavelengths; in size", "electronic permittivity: r²SCAN", "refractive index: r²SCAN, of the electrons alone, at long wavelengths"], "in_general": "Perturbation theory gives the electronic permittivity and, except in most magnets, the Born charges. Where it can't take the ground state's functional, another stands in. Harmonic vibrations give the ions' part. Against measurements, r²SCAN's electronic permittivity was typically 5% off (HSE06's 2%), at worst 31% high or 66% low, and the top frequency 3%. Across 120 crystals, r²SCAN's static permittivity was typically 4% off below 20, and 21% above. Our DFT code gives the electrons' response and force constants. A repeat uses VASP. Our own scripts take slopes where runs give only forces or Berry phases, impose symmetry and sum rules, find the modes, and apply Gonze and Lee's formulas."}, "notes": ["Our DFT code calculated the response to a field by perturbation theory in r²SCAN, and the vibrations at Γ from displacements in r²SCAN+rVV10, for the relaxed crystal."], "values": {"electronic_permittivity": "4.0 (in r²SCAN)", "static_permittivity": 20.4, "refractive_index": "2.0 (in r²SCAN)", "birefringence": "0.014 (in r²SCAN)", "lowest_optical_vibration_at_Γ_in_cm⁻¹": 108, "highest_vibration_at_Γ_without_the_longitudinal_shift_in_cm⁻¹": 858, "highest_vibration_at_Γ_with_the_longitudinal_shift_in_cm⁻¹": 858}, "structure": {"cell": {"a": 5.349, "b": 5.409, "c": 9.276, "beta": 125.07}, "sites": [["Ca", "4e", 0.2415, 0.036, 0.749], ["Al", "2a", 0, 0, 0], ["Ta", "2d", 0.5, 0, 0.5], ["O", "4e", 0.1696, 0.2171, 0.4625], ["O", "4e", 0.245, 0.7084, 0.4619], ["O", "4e", 0.3174, 0.0162, 0.245]], "relaxed_in": "r²SCAN+rVV10", "starting_structure": "a calculated one from the Open Quantum Materials Database"}, "notes_on_the_results": {"notes": ["Electronic permittivity ε∞, with the ions held: 4.00 along b, and from 3.97 to 4.03 in the plane of a and c, with a mean of 4.00. Well below the gap and above the vibrations, the mean gives a refractive index of 2.000, and the birefringence is 0.014.", "Born charges in e, as means over directions: Ca +2.46, Al +3.80, Ta +6.05, O1 −2.45 (principal values −3.66, −1.86 and −1.84), O2 −2.47 (principal values −3.74, −1.85 and −1.81), O3 −2.46 (principal values −3.69, −1.94 and −1.76).", "Static permittivity, with the ions free and the cell held: 20.8 along b, and from 19.4 to 20.9 in the plane of a and c, with a mean of 20.4. Of the 16.4 that the ions add to the mean, 2.62 comes from the vibration at 275 cm⁻¹ (kinetic energy 62% O and 32% Ta), 2.44 from that at 274 cm⁻¹ (62% O and 30% Ta) and 2.32 from that at 284 cm⁻¹ (69% O and 23% Ta). The lowest vibration that adds 0.1 or more is at 112 cm⁻¹ (70% Ta and 23% Ca), and adds 0.10. The polar vibrations' mean frequency, weighted by what each adds and taken over inverse squares, is 255 cm⁻¹.", "Optical vibrations at Γ, without the longitudinal shift, run from 108 to 858 cm⁻¹, and number 57. The lowest one's kinetic energy is 69% Ta, 19% Ca and 11% O, and the highest one's 100% O. With the field that a long polar wave brings, the polar vibrations reach 802 cm⁻¹ at most, so the highest frequency is still the 858 of one that isn't polar."]}, "run_times": {"this_calculation": ["Our DFT code, r²SCAN+rVV10 finite-difference Γ-point phonons with their ground state (20 atoms, 36 k-points): 92 s on 16 vCPUs (Intel Xeon).", "Our DFT code, r²SCAN DFPT permittivity and Born charges with their ground state (20 atoms, 36 k-points, further k-points of its own for the field's response): 11 s on 16 vCPUs (AMD EPYC).", "Together these used 27 vCPU-minutes."]}}